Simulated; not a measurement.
{"formula": "LaCoN3", "space_group": "P-1", "property": "relaxed structure and formation energy", "method": {"name": "r²SCAN", "program": "dft", "known_error": "On compounds other than oxides and halides in our tests, it missed measured formation enthalpies by 0.06 eV per atom and volumes by 1.6% on average. Its competing phases and elements may have used any of our builds. Put on one zero, their energies agreed within 0.13 meV per atom in nine of ten, but about one magnetic run in fifty ended in another state."}, "notes": ["A learned potential took the relaxation's first steps, and DFT finished it. No distortion of lower symmetry was looked for, except any that an order of spins or orbitals brings, so the crystal may be unstable against one.", "The hull is built from a list of measured and predicted phases of these elements, in the same method. Most of those were relaxed by a learned potential and then loosely by DFT, which in a few left the potential's cell as it was.", "In our tests the cohesive energies of 22 transition metals missed by 0.4 eV per atom on average, and a compound carries its elements' errors in proportion.", "A label such as N1 counts that element's sites, in the structure's order.", "Its gap is called direct or indirect in the zone of the magnetic cell, which is twice as large as the crystal's primitive cell and folds its bands.", "r²SCAN can choose the wrong magnetic order, or give one to a crystal that really has none.", "r²SCAN puts the magnetic metals Cr, Fe and Co too low in energy beside many of their compounds, so this crystal's energy above the hull may be too high."], "caution": "Some of these results are doubtful; see the notes after them.", "values": {"formation_energy_eV_per_atom": -0.607, "energy_above_hull_meV_per_atom": 36, "cohesive_energy_eV_per_atom": 5.21, "band_gap_eV": 0.56, "gap_is_direct": false, "least_direct_gap_eV": 0.62, "density_g_per_cm3": 5.17, "volume_Å3_per_atom": 15.42, "magnetic_order": "antiferromagnetic", "kind_of_order_is_decided_in_this_method": true, "net_moment_μB_per_formula_unit": 0.0, "dimensions_of_bonding": 3, "is_polar": false, "nearest_neighbours_Å": {"N–N": 1.18, "Co–N": 1.65, "La–N": 2.47}, "neighbours": {"La": "7 N at 2.47 to 3.04 Å, 4 Co at 3.05 to 3.38 Å and 2 La at 3.71 and 3.81 Å [2 more N at 3.34 to 3.39 Å]", "Co": "3 N (1 at 1.65, 1 at 1.85 and 1 at 1.87 Å), 1 Co at 2.25 Å and 4 La at 3.05 to 3.38 Å [CoN₃ trigonal plane]", "N1": "1 N at 1.18 Å and 2 La at 2.67 and 2.87 Å", "N2": "1 N at 1.18 Å, 1 Co at 1.65 Å (N–N–Co 169°) and 1 La at 2.83 Å", "N3": "2 Co at 1.85 and 1.87 Å (74° apart) and 3 La (1 at 2.47, 1 at 2.48 and 1 at 2.51 Å)"}, "lowest_mixture_of_other_formulas": [{"formula": "La2CoN3", "space_group": "Immm", "share_of_atoms": 0.6, "formation_energy_eV_per_atom": -1.063, "structure_is_from": "OQMD"}, {"formula": "N2", "space_group": "Pa-3", "share_of_atoms": 0.3, "formation_energy_eV_per_atom": -0.016, "structure_is_from": "the Materials Project"}, {"formula": "Co", "share_of_atoms": 0.1}], "energy_above_that_mixture_meV_per_atom": 36}, "structure": {"cell": {"a": 4.215, "b": 5.41, "c": 7.011, "alpha": 85.77, "beta": 89.04, "gamma": 75.26}, "sites": [["La", "2i", 0.2048, 0.0866, 0.208], ["Co", "2i", 0.3887, 0.4502, 0.8678], ["N", "2i", 0.1789, 0.2005, 0.5727], ["N", "2i", 0.2523, 0.3267, 0.6866], ["N", "2i", 0.3356, 0.7741, 0.9533]], "relaxed_in": "r²SCAN", "before_relaxation": {"source": "a calculated one from the Alexandria database", "space_group": "P-1", "cell": {"a": 4.264, "b": 5.453, "c": 7.045, "alpha": 86.79, "beta": 88.29, "gamma": 74.62}, "sites": [["La", "2i", 0.1992, 0.0933, 0.2036], ["Co", "2i", 0.388, 0.4471, 0.8705], ["N", "2i", 0.1772, 0.1979, 0.5725], ["N", "2i", 0.2519, 0.3219, 0.6882], ["N", "2i", 0.337, 0.7761, 0.9518]]}}, "notes_on_the_results": {"notes": ["Through its 7 N, La shares edges with 6 La and 1 Co, and corners with 5 Co. Through its 3 N, Co shares edges with 1 La and 1 Co, and corners with 5 La.", "The formation energy is relative to double hcp La, ferromagnetic fcc Co (lower in r²SCAN than its usual form) and N₂ molecules.", "Another structure of this formula, one from the Materials Project in space group C2/m, lies 1 meV per atom above the crystal, which counts as a tie, and its volume is about 2% larger.", "Where a spin is spread over several atoms, as here, the gap in r²SCAN was typically about half of HSE06's in our tests."]}, "run_times": {"relaxation_and_ground_state": ["The learned potential PET-OMat, first guess at the structure, which DFT may not use (10 atoms): 11 s on 4 vCPUs (AMD EPYC).", "r²SCAN single point, 3 runs (10 atoms): from 12 s (80 k-points, light settings) to 22 s (72 k-points, spin-polarised) on 4 vCPUs (AMD EPYC), summing to 55 s.", "r²SCAN single point, 9 runs: from 12 s (10 atoms, 320 k-points) to 30 s (20 atoms, 144 k-points, spin-polarised) on 16 vCPUs (AMD EPYC), summing to 2.5 min.", "r²SCAN relaxation, 5 runs: from 12 s (10 atoms, 120 k-points, spin-polarised, 2 steps) to 91 s (20 atoms, 60 k-points, spin-polarised, 14 steps) on 16 vCPUs (AMD EPYC), summing to 4.0 min.", "r²SCAN single point with band energies, 3 runs (20 atoms, 144 k-points, spin-polarised): from 31 s (bands at 15 k-points) to 54 s (bands at 198 k-points) on 16 vCPUs (AMD EPYC), summing to 2.3 min.", "Together these used 2.4 vCPU-hours."]}}